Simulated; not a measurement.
{"formula": "BaCa3Al8", "space_group": "P3m1", "property": "electric field gradients and quadrupole couplings", "method": {"name": "r²SCAN", "program": "dft", "known_error": "In our tests on 74 crystals, 83 quadrupole couplings of various elements lay typically 10% from the measured ones, and within 25% four times in five, though small ones can be far off."}, "notes": ["The gradients are for atoms at rest. Vzz is the tensor's principal value of largest size. A coupling is the size of eQVzz/h, for the isotope's tabulated quadrupole moment Q (Stone, IAEA, INDC(NDS)-0833, 2021). A site's number counts its element's sites in the structure's order."], "caution": "Some of these results are doubtful; see the notes after them.", "values": {"sites": {"Ba": {"Vzz_1e21_V_per_m2": 0.78, "asymmetry": 0.0, "isotope": "137Ba", "quadrupole_coupling_size_MHz": 4.47, "highest_NQR_line_MHz": 2.24}, "Ca1": {"Vzz_1e21_V_per_m2": 0.4, "asymmetry": 0.0, "isotope": "43Ca", "quadrupole_coupling_size_MHz": 0.391, "highest_NQR_line_MHz": 0.084}, "Ca2": {"Vzz_1e21_V_per_m2": 0.34, "asymmetry": 0.0, "isotope": "43Ca", "quadrupole_coupling_size_MHz": 0.338, "highest_NQR_line_MHz": 0.072}, "Ca3": {"Vzz_1e21_V_per_m2": -0.17, "asymmetry": 0.0, "isotope": "43Ca", "quadrupole_coupling_size_MHz": 0.166, "highest_NQR_line_MHz": 0.036}, "Al1": {"Vzz_1e21_V_per_m2": 0.75, "asymmetry": 0.0, "Vzz_axis": "along c", "isotope": "27Al", "quadrupole_coupling_size_MHz": 2.66, "highest_NQR_line_MHz": 0.797}, "Al2": {"Vzz_1e21_V_per_m2": 1.7, "asymmetry": 0.0, "Vzz_axis": "along c", "isotope": "27Al", "quadrupole_coupling_size_MHz": 6.03, "highest_NQR_line_MHz": 1.81}, "Al3": {"Vzz_1e21_V_per_m2": -1.03, "asymmetry": 0.66, "Vzz_axis": "at right angles to c", "isotope": "27Al", "quadrupole_coupling_size_MHz": 3.64, "highest_NQR_line_MHz": 1.02}, "Al4": {"Vzz_1e21_V_per_m2": 0.7, "asymmetry": 0.25, "Vzz_axis": "at 69° to its shortest bond (to Al)", "isotope": "27Al", "quadrupole_coupling_size_MHz": 2.48, "highest_NQR_line_MHz": 0.735}}}, "structure": {"cell": {"a": 5.747, "c": 9.429}, "sites": [["Ba", "1a", 0, 0, 0], ["Ca", "1a", 0, 0, 0.368], ["Ca", "1b", "1/3", "2/3", 0.5017], ["Ca", "1b", "1/3", "2/3", 0.8648], ["Al", "1c", "2/3", "1/3", 0.4398], ["Al", "1c", "2/3", "1/3", 0.9345], ["Al", "3d", 0.4973, 0.5027, 0.1943], ["Al", "3d", 0.8347, 0.1653, 0.677]], "relaxed_in": "r²SCAN", "starting_structure": "a calculated one from the Alexandria database"}, "ground_state": {"method": "r²SCAN", "program": "dft", "energy_above_hull_meV_per_atom": 59, "magnetic_order": "none"}, "notes_on_the_results": {"notes": ["By Löwdin's projections, Al1's p orbital along the axis of Vzz holds 0.66 electrons, and the two across it 0.81 each on average; Al2's p orbital along the axis of Vzz holds 0.60 electrons, and the two across it 0.76 each on average; Al3's p orbital along the axis of Vzz holds 0.79 electrons, and the two across it 0.71 each on average. These counts move charge from anions to cations, so they compare only between sites with like neighbours, and to about 0.03 electron. In our tests an imbalance of under 0.2 electron followed the gradient poorly.", "At Ba, Ca1, Ca2 and Ca3, a coarser mesh of k-points may change the gradient by up to a quarter, or by 0.04 × 10²¹ V/m² where it is small.", "The remaining notes are on the crystal's structure and ground state.", "Another structure of this formula, one from Alexandria in space group R3m, lies 14 meV per atom below the crystal."]}, "run_times": {"this_property": ["r²SCAN single point with electric field gradients, 2 runs (12 atoms): 5 s (450 k-points) and 8 s (847 k-points) on 16 vCPUs (AMD EPYC).", "r²SCAN single point (12 atoms, 450 k-points): 9 s on 16 vCPUs (AMD EPYC).", "Together these used 5.9 vCPU-minutes."]}}